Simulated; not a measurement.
{"material": "amorphous Al₅₀Si₅₀ oxide", "family": "silicate glasses and oxynitrides", "design": {"base": "Al", "second": "Si", "second_percent": 50, "third": null, "third_percent": 0, "fourth": null, "fourth_percent": 0, "nitrogen": 0}, "nominal_atomic_percent": {"Al": 18.18, "O": 63.64, "Si": 18.18}, "method": "One cell of this glass, which learned potentials quenched from the melt and DFT then relaxed. One cell's values scatter about the glass's. Springs kept the hot anions from pairing. So fast a quench leaves more disorder than a real glass has, and the composition may really crystallise or unmix. VASP then calculated the cells in r²SCAN+rVV10 at one k-point, without spin. A cell counts as relaxed if no force is over 0.15 eV/Å. A learned potential proposes how the ions follow a strain or a field, and directions in which it slides are pinned. That can leave one cell's modulus a fifth too high. The moduli are Voigt's averages, an upper bound. Neighbours are counted within 1.32 times the cation's usual distance to its three nearest anions, and their means are over the cations. The mean bond length averages each kind of bond's median. The formation energy is from the elements' crystals and molecules, whose runs had their own cutoff and k-meshes, with no correction. The electrons' responses are plain r²SCAN's. The spectrum is of independent electrons on a finer mesh, with the empty bands raised by HSE06's shift. Tauc's line is fitted where α is 30,000 to 200,000 per cm, and no gap is given where it ends well below the cells' lowest transitions. The index is at 633 nm, from ε∞ in a finite field, with that spectrum's dispersion.", "check_against_measurements": {"summary": "Against measurements on dense films and bulk glasses of oxides and oxynitrides, this method's mean error, and its root-mean-square error in a change, were: density 1% low and 5% (45 cases); Young's modulus 18% low and 21% (29 cases); index 1% high and 3% (34 cases); dielectric constant κ 3% low and 37% (76 cases); Tauc gap 13% low and 23% (31 cases, and 1 with no value). Over amorphous materials of all sorts, they were 1% high and 2% for 50 bond lengths, and 1% high and 13% for 53 coordination numbers. No formation energy or thermal conductivity was compared.", "properties": {"density": {"bar": "met", "least_change_taken_as_resolved": "12%"}, "Young's modulus": {"bar": "missed, with an error in a change of 21% (23% among films), against a bar of 11% and 64% for predicting no change", "least_change_taken_as_resolved": "26%"}, "refractive index": {"bar": "missed, with an error in a change of 4.1% among films, against a bar of 3.5% and 19% for predicting no change", "least_change_taken_as_resolved": "7%"}, "dielectric constant κ": {"bar": "missed, with an error in a change of 37% (45% among films), against a bar of 15% and 90% for predicting no change", "least_change_taken_as_resolved": "57%"}, "Tauc gap": {"bar": "missed, with an error in a change of 23%, against a bar of 9% and 39% for predicting no change", "least_change_taken_as_resolved": "26%"}, "mean bond length": {"bar": "missed, with an error in a change of 2.7% among films, against a bar of 2% and 22% for predicting no change", "least_change_taken_as_resolved": "4%"}, "mean coordination number": {"bar": "missed, with an error in a change of 13% (15% among films), against a bar of 10% and 69% for predicting no change", "least_change_taken_as_resolved": "17%"}}}, "atoms_in_the_cell": {"Al": 18, "O": 63, "Si": 18}, "density_g_per_cm3": 2.616, "youngs_modulus_gpa": 87.491, "mean_coordination": 4.139, "mean_bond_length_angstrom": 1.712, "formation_energy_ev_per_atom": -3.031, "static_dielectric_constant": 5.885, "refractive_index": 1.562, "tauc_gap_ev": 6.055, "bulk_modulus_gpa": 61.807, "shear_modulus_gpa": 34.607, "electronic_dielectric_constant": 2.408, "hse06_gap_between_levels_at_gamma_ev": 5.154, "failures": [], "structure_from_the_learned_potential": {"cubic_cell_side_angstrom": 10.85, "positions_angstrom": {"Al": [[2.222, 0.766, 5.184], [10.121, 3.681, 8.485], [3.888, 7.675, 3.229], [0.357, 0.786, 2.781], [3.266, 1.689, 0.582], [2.06, 6.284, 4.131], [8.783, 4.17, 0.278], [0.763, 0.848, 8.146], [8.249, 9.507, 5.796], [7.064, 3.296, 9.373], [3.632, 6.146, 10.26], [9.074, 3.183, 3.457], [1.273, 3.542, 3.819], [7.42, 9.603, 0.371], [2.7, 4.656, 1.647], [4.048, 10.194, 1.53], [4.17, 2.493, 3.201], [1.037, 10.269, 0.018]], "O": [[3.228, 6.136, 2.76], [3.821, 7.872, 10.431], [10.234, 5.603, 0.337], [10.084, 8.3, 7.818], [0.132, 10.265, 9.251], [5.913, 8.305, 8.925], [7.549, 8.206, 1.335], [5.854, 4.016, 8.474], [0.722, 10.074, 3.285], [6.439, 5.887, 1.899], [10.231, 4.127, 6.879], [3.031, 9.031, 2.459], [9.72, 6.922, 2.612], [4.435, 1.7, 10.125], [4.396, 5.001, 0.583], [1.423, 4.913, 5.008], [2.064, 5.741, 0.208], [7.18, 8.491, 6.65], [5.416, 8.229, 2.794], [9.069, 4.412, 2.112], [2.939, 3.72, 3.243], [2.079, 1.117, 9.217], [3.95, 1.544, 7.474], [0.839, 4.873, 2.446], [0.418, 6.412, 6.484], [10.43, 3.599, 4.43], [2.363, 3.059, 0.92], [3.748, 1.897, 4.931], [6.041, 1.98, 6.031], [7.614, 0.063, 5.024], [0.011, 0.553, 0.97], [5.738, 6.29, 7.091], [4.148, 1.034, 2.147], [5.461, 9.774, 0.305], [4.534, 8.616, 6.772], [4.328, 4.038, 6.461], [0.841, 6.865, 9.125], [1.398, 1.7, 3.82], [5.425, 3.426, 2.415], [9.272, 2.514, 0.252], [7.496, 7.194, 3.853], [8.947, 10.532, 7.546], [2.943, 10.036, 5.242], [1.149, 0.876, 6.51], [3.23, 7.443, 4.928], [4.024, 10.183, 8.961], [8.545, 2.005, 6.439], [9.475, 5.841, 4.897], [10.135, 1.851, 8.445], [0.865, 8.793, 0.945], [9.398, 8.59, 4.872], [6.932, 3.952, 0.262], [0.614, 4.214, 9.399], [8.486, 9.328, 9.847], [9.648, 1.647, 2.69], [1.11, 7.539, 3.419], [8.644, 4.202, 9.319], [7.598, 2.639, 4.084], [3.747, 5.608, 8.632], [8.088, 0.219, 1.017], [1.893, 8.402, 7.144], [2.66, 10.797, 0.533], [7.51, 1.659, 8.888]], "Si": [[7.432, 1.632, 5.307], [0.743, 5.605, 10.128], [4.545, 2.438, 6.284], [3.098, 8.678, 6.063], [0.633, 7.468, 7.618], [9.316, 1.196, 1.1], [9.088, 7.204, 4.131], [6.752, 7.388, 2.436], [10.681, 5.04, 5.676], [10.283, 5.561, 2.017], [9.572, 9.5, 8.735], [4.901, 5.014, 7.682], [5.875, 7.896, 7.318], [4.759, 9.012, 9.809], [1.318, 8.815, 2.496], [3.68, 0.932, 8.933], [5.781, 4.535, 1.334], [8.675, 1.31, 7.862]]}}, "structure_relaxed_by_dft": {"cubic_cell_side_angstrom": 10.826, "positions_angstrom": {"Al": [[2.218, 0.776, 5.179], [10.099, 3.671, 8.473], [3.888, 7.65, 3.22], [0.33, 0.757, 2.797], [3.233, 1.672, 0.569], [2.079, 6.261, 4.176], [8.764, 4.163, 0.272], [0.774, 0.864, 8.151], [8.249, 9.512, 5.803], [7.035, 3.283, 9.354], [3.619, 6.139, 10.252], [9.045, 3.184, 3.452], [1.263, 3.518, 3.797], [7.395, 9.589, 0.356], [2.689, 4.644, 1.652], [4.03, 10.155, 1.533], [4.161, 2.472, 3.188], [1.018, 10.206, 0.04]], "O": [[3.214, 6.112, 2.772], [3.789, 7.867, 10.429], [10.209, 5.584, 0.328], [10.094, 8.286, 7.789], [0.143, 10.249, 9.236], [5.893, 8.262, 8.921], [7.548, 8.181, 1.302], [5.835, 4.019, 8.455], [0.695, 10.024, 3.297], [6.442, 5.87, 1.918], [10.204, 4.181, 6.89], [3.007, 8.996, 2.462], [9.699, 6.926, 2.592], [4.444, 1.684, 10.122], [4.389, 5.006, 0.592], [1.439, 4.864, 5.004], [2.055, 5.736, 0.221], [7.214, 8.47, 6.669], [5.402, 8.229, 2.753], [9.042, 4.405, 2.108], [2.926, 3.692, 3.225], [2.094, 1.148, 9.205], [3.963, 1.544, 7.455], [0.826, 4.842, 2.436], [0.474, 6.432, 6.41], [10.397, 3.599, 4.432], [2.353, 3.061, 0.894], [3.733, 1.894, 4.916], [6.03, 2.024, 6.019], [7.565, 0.063, 5.016], [10.82, 0.517, 0.986], [5.724, 6.285, 7.065], [4.116, 1.019, 2.143], [5.448, 9.753, 0.305], [4.571, 8.638, 6.742], [4.285, 4.05, 6.447], [0.846, 6.826, 9.084], [1.377, 1.684, 3.818], [5.418, 3.407, 2.414], [9.272, 2.512, 0.252], [7.487, 7.223, 3.845], [8.943, 10.508, 7.503], [2.932, 10.025, 5.227], [1.16, 0.896, 6.515], [3.256, 7.431, 4.932], [4.018, 10.161, 8.934], [8.538, 2.004, 6.404], [9.464, 5.847, 4.873], [10.111, 1.848, 8.422], [0.842, 8.73, 0.961], [9.402, 8.603, 4.87], [6.914, 3.944, 0.26], [0.62, 4.179, 9.394], [8.468, 9.321, 9.811], [9.618, 1.646, 2.693], [1.104, 7.494, 3.458], [8.617, 4.178, 9.293], [7.561, 2.649, 4.062], [3.731, 5.617, 8.618], [8.046, 0.228, 1.017], [1.939, 8.392, 7.158], [2.64, 10.749, 0.527], [7.483, 1.649, 8.85]], "Si": [[7.403, 1.64, 5.286], [0.746, 5.58, 10.104], [4.526, 2.453, 6.266], [3.124, 8.676, 6.055], [0.665, 7.455, 7.583], [9.288, 1.194, 1.1], [9.084, 7.221, 4.12], [6.749, 7.384, 2.419], [10.667, 5.033, 5.649], [10.256, 5.553, 2.011], [9.563, 9.48, 8.704], [4.881, 5.016, 7.661], [5.888, 7.886, 7.306], [4.74, 8.992, 9.791], [1.302, 8.764, 2.515], [3.691, 0.938, 8.914], [5.772, 4.525, 1.339], [8.656, 1.309, 7.829]]}}, "run_times": ["melt and quench on the learned potential PET-MAD-S 1.6, 6 runs (99 atoms): 3,460 to 7,322 s each on 4 vCPUs (AMD EPYC, Intel Xeon).", "r²SCAN+rVV10 relaxation in VASP, 6 runs (99 atoms): 212 to 810 s each on 16 vCPUs (AMD EPYC, Intel Xeon).", "r²SCAN response to a field in VASP, 4 runs (99 atoms): 563 to 975 s each on 16 vCPUs (AMD EPYC, Intel Xeon).", "r²SCAN+rVV10 force constants in VASP, 4 runs (99 atoms): 363 to 552 s each on 16 vCPUs (AMD EPYC, Intel Xeon).", "r²SCAN+rVV10 elastic constants in VASP, 6 runs (99 atoms): 612 to 950 s each on 16 vCPUs (AMD EPYC, Intel Xeon).", "HSE06 levels in VASP, 4 runs (99 atoms): 80 to 132 s each on 16 vCPUs (AMD EPYC, Intel Xeon).", "r²SCAN optical spectrum in VASP, 4 runs (99 atoms): 340 to 632 s each on 16 vCPUs (AMD EPYC, Intel Xeon)."]}